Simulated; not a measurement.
{"formula": "LaZrSe3", "space_group": "Cmcm", "property": "optical response and colour of a metal", "method": {"name": "r²SCAN+rVV10", "program": "dft", "known_error": "In our tests on 21 metals, its reflectance near 633 nm missed the measured one by 4 percentage points in the median, but by 19 to 28 in copper, TiN and AuAl₂, and in an earlier test by 38 in VN."}, "notes": ["The spectrum is that of independent particles, without local fields or spin–orbit coupling. The free electrons' damping isn't calculated, but taken as 0.1 eV. The transitions between bands are smeared by 0.1 eV, and their lifetimes, which would smooth peaks and dips, are left out.", "A reflectance is a flat surface's at normal incidence, and the colour is that of its mirror reflection in daylight. They and ε are means over polarisations. The film is free-standing and has that mean ε, and the sunlight is AM1.5G. The sphere is far smaller than the wavelength, and a value for a range is a mean over photon energy. The dip is the lowest clear local minimum from 390 to 750 nm, and its place is only rough.", "r²SCAN+rVV10 misplaces the f levels of La, so the transitions from or to them are unreliable.", "The lowest plasmon is taken as the first energy at which ε₁ rises through zero with an ε₂ under 2, or under 5 if that zero is sharp. The strongest peak of energy loss can lie far higher. Over 8 eV ε₁ often grazes zero, so the plasmon can be many eV wide, and another zero could have counted. Its energy hasn't been tested against measurement."], "structure": {"cell": {"a": 3.969, "b": 12.691, "c": 9.904}, "sites": [["La", "4c", 0, 0.2472, 0.25], ["Zr", "4a", 0, 0, 0], ["Se", "4c", 0, 0.9277, 0.25], ["Se", "8f", 0, 0.3591, 0.558]], "relaxed_in": "r²SCAN+rVV10", "starting_structure": "a calculated one from the Open Quantum Materials Database"}, "values": {"unscreened_plasma_energy_of_free_electrons_eV": 2.58, "least_unscreened_plasma_energy_over_polarisations_eV": 1.14, "polarisation_of_plasmon_and_onset": "along a", "lowest_plasmon_eV": 16.96, "interband_onset_eV": null, "reflectance_percent": {"450 nm": 35, "550 nm": 26, "633 nm": 21, "650 nm": 21}, "permittivity_at_633_nm": {"ε1": 6.1, "ε2": 2.6}, "dip_in_reflectance": {"wavelength_nm": 640, "reflectance_percent": 21}, "interband_ε2": {"0.5 eV": 2.9, "0.75 eV": 4.7, "1 eV": 4.9, "1.25 eV": 6.1, "1.5 eV": 7.0, "2 eV": 2.3, "3 eV": 9.8, "5 eV": 8.8}, "colour_CIELAB": {"L*": 58, "a*": -2, "b*": -12, "C*": 12}, "sunlight_absorbed_by_an_opaque_piece_percent": 68, "daylight_through_a_10_nm_film_percent": 67, "width_of_hyperbolic_range_eV": 0.68, "absorption_of_a_small_sphere_in_water_um2_per_um3": {"400 to 700 nm": 6.1, "700 to 1350 nm": 9.0}, "mean_interband_ε2_from_800_to_2500_nm": 5.2}, "ground_state": {"method": "r²SCAN+rVV10", "program": "dft", "energy_above_hull_meV_per_atom": 48, "magnetic_order": "none"}, "notes_on_the_results": {"notes": ["The free electrons' plasma energy is 2.58 eV (3.7 along a, 1.1 along b and 2.2 along c). The plasmon is given for light polarised along a, where the crystal conducts best. That polarisation's ε₁ first rises through zero at 1.32 eV, but with an ε₂ of 3.3 that is too damped to count as a plasmon. With such a loss a zero counts only if its width is under a fifth of its energy, and this one's width is 0.44 eV. The lowest zero that is sharp, or has little loss, is the plasmon at 16.96 eV.", "Up to 8 eV, the mean ε₂ of the transitions between bands has local peaks of 7.0 at 1.4 eV, 11 at 3.2 eV and 9.8 at 5.6 eV. For light polarised along a, the ε₂ of the transitions between bands is already over 1 at 0.3 eV, the lowest energy that is looked at, so no onset is given. A clear window, in which it stays under 1 just above the plasmon, is looked for only where the plasmon lies under 5 eV.", "At 633 nm, depending on the polarisation, it reflects 19% along a, 21% along b and 23% along c, a contrast of 4 points.", "Between 0.5 and 5 eV, a small sphere of it in water absorbs with its most prominent peak at 1.19 eV, where its cross-section for each volume is 12 μm² per μm³ and ε is −2.3 + 3.9i for the polarisation that absorbs most. By 5 eV that cross-section has risen further, to 32. The sphere's plasmon needs ε₁ near −3.5 and a small ε₂.", "From 0.37 eV to 1.05 eV the crystal is hyperbolic: ε₁ is negative for one polarisation and positive for another, and in both larger in size than ε₂. The loss matters least at 0.45 eV, where ε is −52 + 19i along a, 7.5 + 2.7i along b and −8.5 + 8.1i along c. Its lower end is set by the positive ε₁, and just beyond it ε is 4.3 + 4.4i along b. Its upper end is set by the negative ε₁, and just beyond it ε is −5.2 + 5.2i along a."]}, "run_times": {"this_property": ["r²SCAN+rVV10 single point with independent-particle optics (10 atoms, 288 k-points, 144-point k-mesh for the optics, 176 bands, k·p interpolation between the k-points): 51 s on 16 vCPUs (AMD EPYC)."]}}